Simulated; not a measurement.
{"formula": "ScNiPtGa", "space_group": "P-3m1", "property": "relaxed structure and formation energy", "method": {"name": "r²SCAN", "program": "our DFT code", "known_error": "On alloys and other crystals with few anions or none in our tests, it missed measured formation enthalpies by 0.05 eV per atom and volumes by 1.5% on average. Its competing phases and elements may have used any of our builds. Put on one zero, their energies agreed within 0.13 meV per atom in nine of ten, but about one magnetic run in fifty ended in another state."}, "notes": ["A learned potential took the relaxation's first steps, and DFT finished it. No distortion of lower symmetry was looked for, except any that an order of spins or orbitals brings, so the crystal may be unstable against one.", "The values with spin–orbit coupling rest on a further run, with no atom moved. All the others leave it out. In our tests on six compounds, our DFT code and VASP differed by 0.01 eV per atom on average in the coupling's effect on the formation energy.", "The hull is built from a list of measured and predicted phases of these elements, in the same method. Most of those were relaxed by a learned potential and then loosely by DFT, which in a few left the potential's cell as it was.", "In our tests the cohesive energies of 22 transition metals missed by 0.4 eV per atom on average, and a compound carries its elements' errors in proportion.", "The states at the Fermi level are averaged over about 0.1 eV.", "A label such as Ga1 counts that element's sites, in the structure's order.", "The formation energy is relative to hcp Sc (ferromagnetic in r²SCAN, unlike the real metal; the moments lower that metal by about 40 meV per Sc atom), ferromagnetic fcc Ni, fcc Pt and α-Ga.", "Our list of phases has no other structure of this formula, so none was compared."], "structure": {"cell": {"a": 4.159, "c": 8.396}, "sites": [["Sc", "2d", "1/3", "2/3", 0.2367], ["Ni", "2d", "1/3", "2/3", 0.9268], ["Pt", "2d", "1/3", "2/3", 0.6043], ["Ga", "1a", 0, 0, 0], ["Ga", "1b", 0, 0, 0.5]], "relaxed_in": "r²SCAN", "before_relaxation": {"source": "a calculated one from the Open Quantum Materials Database", "space_group": "P-3m1", "cell": {"a": 4.203, "c": 8.404}, "sites": [["Sc", "2d", "1/3", "2/3", 0.2382], ["Ni", "2d", "1/3", "2/3", 0.9254], ["Pt", "2d", "1/3", "2/3", 0.6046], ["Ga", "1a", 0, 0, 0], ["Ga", "1b", 0, 0, 0.5]]}}, "values": {"formation_energy_eV_per_atom": -0.842, "energy_above_hull_meV_per_atom": 47, "cohesive_energy_eV_per_atom": 5.14, "band_gap_eV": 0.0, "states_at_fermi_level_per_eV_per_atom": 0.58, "unenhanced_sommerfeld_coefficient_mJ_per_K2_per_mol_of_atoms": 1.36, "density_g_per_cm3": 9.73, "volume_Å3_per_atom": 15.72, "magnetic_order": "none", "formation_energy_with_spin_orbit_eV_per_atom": -0.83, "band_gap_with_spin_orbit_eV": 0.0, "states_at_fermi_level_with_spin_orbit_per_eV_per_atom": 0.54, "dimensions_of_bonding": 3, "is_polar": false, "nearest_neighbours_Å": {"Ni–Ga": 2.48, "Pt–Ga": 2.56, "Sc–Ni": 2.6}, "neighbours": {"Sc": "4 Ni (1 at 2.60 and 3 at 2.77 Å), 4 Pt (3 at 2.75 and 1 at 3.09 Å) and 6 Ga (3 at 3.12 and 3 at 3.26 Å)", "Ni": "3 Ga at 2.48 Å, 4 Sc (1 at 2.60 and 3 at 2.77 Å), 3 Ni at 2.70 Å and 1 Pt at 2.71 Å", "Pt": "3 Ga at 2.56 Å, 1 Ni at 2.71 Å, 4 Sc (3 at 2.75 and 1 at 3.09 Å) and 3 Pt at 2.97 Å", "Ga1": "6 Ni at 2.48 Å and 6 Sc at 3.12 Å", "Ga2": "6 Pt at 2.56 Å and 6 Sc at 3.26 Å"}, "lowest_mixture_of_other_formulas": [{"formula": "ScPtGa", "space_group": "Pnma", "share_of_atoms": 0.5, "formation_energy_eV_per_atom": -1.152, "structure_is_from": "the Materials Project"}, {"formula": "Ni3Ga", "space_group": "Pm-3m", "share_of_atoms": 0.333, "formation_energy_eV_per_atom": -0.278, "structure_is_from": "the Materials Project"}, {"formula": "ScPt", "space_group": "Cmcm", "share_of_atoms": 0.167, "formation_energy_eV_per_atom": -1.32, "structure_is_from": "OQMD"}], "energy_above_that_mixture_meV_per_atom": 47}, "notes_on_the_results": {"notes": ["The ScPt in the mixture lies 15 meV per atom below a measured form, which is in space group Pm-3m (COD 1523662).", "No lower state came from starting with parallel or opposed spins."]}, "run_times": {"relaxation_and_ground_state": ["The learned potential PET-OMat, first guess at the structure, which DFT may not use (8 atoms): 9 s on 4 vCPUs (Intel Xeon).", "Our DFT code, r²SCAN single point, 9 runs (8 atoms): from 5 s (72 k-points, spin-polarised) to 18 s (375 k-points, spin-polarised, light settings) on 4 vCPUs, summing to 83 s.", "Our DFT code, r²SCAN single point, 4 runs (16 atoms, spin-polarised, light settings): from 7 s (225 k-points) to 99 s (288 k-points) on 16 vCPUs, summing to 2.4 min.", "Our DFT code, r²SCAN relaxation (8 atoms, 375 k-points, 5 steps): 8 s on 16 vCPUs (Intel Xeon).", "Our DFT code, r²SCAN single point with band energies (8 atoms, 450 k-points, bands at 212 k-points): 5 s on 16 vCPUs (AMD EPYC).", "Our DFT code, r²SCAN single point with density of states (8 atoms, 196 k-points, 1,568-point k-mesh for the density of states): 10 s on 4 vCPUs (AMD EPYC).", "Our DFT code, r²SCAN+SOC single point with density of states (8 atoms, 196 k-points, 1,568-point k-mesh for the density of states): 11 s on 16 vCPUs (AMD EPYC).", "Together these used 52 vCPU-minutes."]}}